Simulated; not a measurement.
{"material": "amorphous Bi₅₅Al₂₃Nb₂₂ oxide", "family": "optical oxide films and glasses", "design": {"base": "Bi", "second": "Nb", "second_percent": 22, "third": "Al", "third_percent": 23, "fourth": null, "fourth_percent": 0}, "nominal_atomic_percent": {"Al": 8.46, "Bi": 20.22, "Nb": 8.09, "O": 63.24}, "method": "The learned potential PET-MAD-S 1.6 cooled 6 melts of about 99 atoms (starting temperature 3800 to 4300 K) at 84 to 95 K/ps, with its pressure corrected to DFT's, to 45% of their starting temperature, and then to 300 K in a few ps. r²SCAN+rVV10 then relaxed each glass's atoms and volume at 0 K. Springs kept the hot anions from pairing. So fast a quench leaves more disorder than a real glass has, and the composition may really crystallise or unmix. VASP then calculated the cells in r²SCAN+rVV10 at one k-point, without spin. A cell counts as relaxed if no force is over 0.15 eV/Å. A learned potential proposes how the ions follow a strain or a field, and directions in which it slides are pinned. That can leave one cell's modulus a fifth too high. The moduli are Voigt's averages, an upper bound. Neighbours are counted within 1.32 times the cation's usual distance to its three nearest anions, and their means are over the cations. The mean bond length averages each kind of bond's median. The formation energy is from the elements' crystals and molecules, whose runs had their own cutoff and k-meshes, with no correction. The electrons' responses are plain r²SCAN's. ε∞ and the Born charges are from our DFT code, by perturbation theory on a 3×3×3 mesh, and the ions' part of κ from its r²SCAN+rVV10 forces at one k-point. For the charges and the ions' part, our DFT code first relaxed each cell's atoms and volume again, in r²SCAN+rVV10. ε∞, the other values and any relaxed structure shown are of the cells as VASP had relaxed them. The spectrum is VASP's, of independent electrons on a 2×2×2 mesh, with the empty bands raised by HSE06's shift. Tauc's line is fitted where α is 30,000 to 200,000 per cm, and no gap is given where it ends well below the cells' lowest transitions. The index is at 633 nm, from our DFT code's ε∞, with that spectrum's dispersion.", "check_against_measurements": {"summary": "Against measurements on dense films and bulk glasses of oxides and oxynitrides, this method's mean error, and its root-mean-square error in a change, were: density 1% low and 5% (45 cases); Young's modulus 18% low and 21% (29 cases); index 1% high and 3% (34 cases); dielectric constant κ 3% low and 37% (76 cases); Tauc gap 13% low and 23% (31 cases, and 1 with no value). Over amorphous materials of all sorts, they were 1% high and 2% for 50 bond lengths, and 1% high and 13% for 53 coordination numbers. No formation energy or thermal conductivity was compared. Those cases had ε∞, the Born charges and the forces from VASP, so the index and κ with our DFT code's haven't been compared with measurements.", "properties": {"density": {"bar": "met", "least_change_taken_as_resolved": "12%"}, "Young's modulus": {"bar": "missed, with an error in a change of 21% (23% among films), against a bar of 11% and 64% for predicting no change", "least_change_taken_as_resolved": "26%"}, "refractive index": {"bar": "missed, with an error in a change of 4.1% among films, against a bar of 3.5% and 19% for predicting no change", "least_change_taken_as_resolved": "7%"}, "dielectric constant κ": {"bar": "missed, with an error in a change of 37% (45% among films), against a bar of 15% and 90% for predicting no change", "least_change_taken_as_resolved": "57%"}, "Tauc gap": {"bar": "missed, with an error in a change of 23%, against a bar of 9% and 39% for predicting no change", "least_change_taken_as_resolved": "26%"}, "mean bond length": {"bar": "missed, with an error in a change of 2.7% among films, against a bar of 2% and 22% for predicting no change", "least_change_taken_as_resolved": "4%"}, "mean coordination number": {"bar": "missed, with an error in a change of 13% (15% among films), against a bar of 10% and 69% for predicting no change", "least_change_taken_as_resolved": "17%"}}}, "density_g_per_cm3": {"mean": 6.71, "standard_error": 0.037, "cells": 6}, "youngs_modulus_gpa": {"mean": 65.774, "standard_error": 1.007, "cells": 6}, "refractive_index": {"mean": 2.225, "standard_error": 0.011, "cells": 4}, "static_dielectric_constant": {"mean": 28.347, "standard_error": 2.279, "cells": 4}, "tauc_gap_ev": {"mean": 3.644, "standard_error": 0.059, "cells": 4}, "mean_coordination": {"mean": 5.216, "standard_error": 0.066, "cells": 6}, "mean_bond_length_angstrom": {"mean": 2.128, "standard_error": 0.007, "cells": 6}, "formation_energy_ev_per_atom": {"mean": -2.167, "standard_error": 0.011, "cells": 6}, "reuss_lower_bound_on_youngs_modulus_gpa": 57.4, "neighbours": {"Al": {"O": {"number": 4.32, "median_distance_angstrom": 1.777}}, "Bi": {"O": {"number": 5.467, "median_distance_angstrom": 2.313}}, "Nb": {"O": {"number": 5.521, "median_distance_angstrom": 1.957}}, "O": {"Al": {"number": 0.576, "median_distance_angstrom": 1.777}, "Bi": {"number": 1.749, "median_distance_angstrom": 2.313}, "Nb": {"number": 0.707, "median_distance_angstrom": 1.957}}}, "spectrum": {"note": "Near and below the gap it includes the defect states that so fast a quench leaves.", "photon_energy_ev": [2.6, 3.1, 3.6, 4.1, 4.6, 5.1, 5.6, 6.1, 6.6], "epsilon_2": [0.0, 0.0, 0.055, 0.549, 2.07, 3.695, 5.099, 6.118, 6.214]}, "notes_on_the_results": {"remarks": ["Cell 1's response to a field is kept, but is doubtful. Our DFT code's relaxation rearranged it, moving an atom by 1.3 Å, so the ions' part of its κ is of a different structure from its other values.", "HSE06's highest filled and lowest empty levels at Γ, which may be a defect's, lie 3.35, 3.68, 3.64, 3.76 eV apart in the cells. It puts the six levels on each side of the gap 0.80 eV further apart, on average, than r²SCAN does.", "Tauc's line is fitted to the cells' mean r²SCAN spectrum of independent electrons, raised by that much, where α is 30,000 to 200,000 cm⁻¹. α first reaches 10,000 cm⁻¹ at 3.80 eV and 100,000 cm⁻¹ at 4.40 eV.", "The cells' own indices are 2.209, 2.205, 2.232, 2.254, and those cells' mean density is 6.699 g/cm³."]}, "run_times": ["r²SCAN response to a field in our DFT code, 8 runs (98 to 103 atoms): 32 to 40 s each on one H100.", "r²SCAN+rVV10 relaxation in our DFT code, 4 runs (98 to 103 atoms): 79 to 239 s each on 8 vCPUs (AMD EPYC, Intel Xeon).", "r²SCAN+rVV10 force constants in our DFT code, along moves proposed by the learned potential PET-MAD-S 1.6, 4 runs (98 to 103 atoms): 169 to 536 s each on 8 vCPUs (AMD EPYC, Intel Xeon)."]}